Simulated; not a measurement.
{"film": "amorphous In–Zn oxide (In:Zn = 1:5)", "defect": "one added H", "method": "Plane-wave PAW DFT in VASP 6.6.1, with the potentials In_d, Ga_d_GW, Zn, O and H, at 450 eV, in a periodic amorphous cell of about 72 metal atoms, made self-consistent at the one k-point (¼, ¼, ¼). Each run begins with a rough one in PBEsol, which in a charged cell gives a BRMIX warning, as it starts from neutral atoms. Every run is a single point at a structure that r²SCAN relaxed in our DFT code, in a cell that a learned potential had quenched. A defect's structure is a minimum from a search about one site. It needn't be the lowest there, nor its charge the stable one. The cell has one defect for about 100 O, and a uniform background cancels any charge. Its O are matched to the perfect film's by the least movement, which also names any vacant site, and a distance from the defect is from the nearest of that site and its H. r²SCAN and LAK are meta-GGAs, and HSE06 is a screened hybrid. A quadrupole coupling, as NMR sees it, is C_Q = eQV_zz/h, where V_zz is the largest principal value in size of the electric field gradient at the nucleus, with the atoms at rest and no spin. η is that tensor's asymmetry, from 0 to 1, and near 1 the sign of C_Q means little. Q is 2.85783 for ²H, −25.58 for ¹⁷O, 772 for ¹¹⁵In, 107 for ⁷¹Ga and 122 for ⁶⁷Zn, in mb (Pyykkö, Mol. Phys. 116, 1328, 2018), the last good to 8%. The cores are frozen, so their polarisation is left out. The atoms described are any H, any hydroxyl's O, the nearest metal to any H on metal and, where electrons are trapped, the nearby metal or pair of metals whose spheres gain most s electrons in r²SCAN. Beside an H, those must also match the metals that hold the electrons in our DFT code. If that leaves no O or no metal, the most changed one is added, which is that within 4 Å whose 1s level the defect moves most, up or down. In, Ga and Zn count as bonded to O within 2.65, 2.35 and 2.5 Å, and to H within 2.45, 2.2 and 2.25, and H to O within 1.3.", "film's_making": "The film is modelled by 6 cubic, periodic and stoichiometric cells of 150 atoms, with no surface and no hydrogen of their own. A learned potential cooled each from a melt, at 30 K/ps from 1,900 to 700 K, at no pressure. Most compositions were cooled more slowly, but those like this one then tend to crystallise. 2 more of this film's cells were dropped for beginning to crystallise. r²SCAN relaxed the cells to zero pressure, though a cube keeps a shear stress of about 1 GPa, and aged them: it put a vacancy (neutral, and +2) or a proton at each O, or a hydride beside each metal atom, relaxed, undid that and relaxed again, and kept any form that was over 0.04 eV lower with no O–O or metal–metal bond. A wider search can still find lower ones. A sputtered or ALD film isn't made so, and its structure may differ.", "known_errors": "Against PySCF's r²SCAN with all electrons in 11 small molecules, the gradients at In, Ga and Zn were on average 10 to 12% too small with the usual potentials, and 2 to 4% with semicore ones, which free the next s and p shells. With either they were about 4% too small at O, and 3% too large at H. In four cells of amorphous InGaZnO₄, semicore potentials raised In's by 10%, Ga's by 9% and Zn's by 4%. No value here is corrected for that. In five defects' cells with the usual potentials, a cutoff of 600 eV or four k-points moved an element's in r²SCAN by under 1% on average. No larger cell was tried, and no second code has repeated a film.", "lab_check": "Against seven measured couplings of Zn, Ga and O in crystalline oxides and hydroxides, r²SCAN's median miss was 20%, which misses our bar of 15%, LAK's 20% and HSE06's 18%. r²SCAN's were 20 to 26% too small at three Ga, 43% at the one Zn, and up to 17% too large at three O. With semicore potentials, which we tried afterwards, its median miss was 18%. We found none at In or H, or in a film.", "series": "Quadrupole couplings: added H atoms in amorphous In–Zn oxide (In:Zn = 1:5)", "cell": {"name": "cell 4, site 76", "atoms_with_no_defect": "In12 Zn60 O78", "side_Å": 12.29, "film's_density_g/cm³": 5.92}, "charge": "−1", "hydrogen_is": "H on metal", "atoms_within_4_Å_of_the_defect_or_described_below,_by_their_numbers_in_this_cell,_xyz_in_Å": "H 150: 0.00 0.00 0.00; Zn 51: -0.54 0.65 -1.42; Zn 55: 0.11 0.58 1.61; Zn 66: 1.40 -1.55 0.32; O 78: -0.16 -2.44 -0.55; Zn 29: 2.07 1.46 -0.56; O 132: 1.03 -1.09 2.18; O 83: 1.32 2.07 1.20; O 94: 1.00 1.46 -2.19; O 135: -1.66 0.97 2.18; O 76: 2.86 -0.32 -0.48; O 128: -2.10 1.74 -1.08; O 130: -1.73 -0.71 -2.34; In 4: -2.15 -2.07 -0.68; Zn 57: -2.49 2.08 0.78; O 72: -2.01 -2.40 1.51; Zn 44: -0.61 -1.93 2.85; Zn 65: 0.10 3.56 1.07; Zn 58: 0.99 -3.11 -1.88; O 107: 1.72 -1.68 -3.06; O 148: 2.50 -2.97 -0.48", "about_this_form": ["This form came from a search for H on metal, which usually isn't the lowest at this charge: in r²SCAN a hydroxyl beside a metal–metal bond is often lower."], "nuclei": [{"nucleus": "²H of atom 150", "is": "an H on metal", "neighbours_(and_how_many_O_each_metal_has)": "Zn at 1.65 Å (3 O), Zn at 1.72 Å (3 O), Zn at 2.11 Å (4 O); nearest O at 2.50 and 2.65 Å", "C_Q_MHz": {"r²SCAN": 0.066, "LAK": 0.067, "HSE06": 0.068}, "η": {"r²SCAN": 0.38, "LAK": 0.38, "HSE06": 0.38}}, {"nucleus": "¹⁷O of atom 78", "is": "the most changed O within 4 Å", "neighbours_(and_how_many_O_each_metal_has)": "Zn at 1.88 Å (4 O), Zn at 2.00 Å (4 O), In at 2.03 Å (5 O)", "from_the_defect_Å": 2.5, "in_the_perfect_film": "Zn at 1.97 Å (4 O), Zn at 2.02 Å (4 O), Zn at 2.02 Å (4 O), In at 2.14 Å (5 O)", "moved_from_there_Å": 0.84, "in_the_perfect_film_in_r²SCAN": {"C_Q_MHz": 3.87, "η": 0.35}, "C_Q_MHz": {"r²SCAN": 4.4, "LAK": 4.12, "HSE06": 4.56}, "η": {"r²SCAN": 0.82, "LAK": 0.81, "HSE06": 0.84}}, {"nucleus": "⁶⁷Zn of atom 51", "is": "the nearest metal to an H on metal", "neighbours": "O at 1.91, 1.94 and 2.03 Å; H at 1.65 Å; nearest metal Zn at 2.86 Å", "from_the_defect_Å": 1.65, "in_the_perfect_film": "O at 1.89, 1.95, 2.02 and 2.06 Å; nearest metal In at 2.95 Å", "moved_from_there_Å": 0.44, "in_the_perfect_film_in_r²SCAN": {"C_Q_MHz": 31.4, "η": 0.36}, "C_Q_MHz": {"r²SCAN": -18.4, "LAK": -18.2, "HSE06": -19.0}, "η": {"r²SCAN": 0.57, "LAK": 0.62, "HSE06": 0.6}}], "other_atoms_within_4_Å": {"columns": "the atom (and its neighbours), its distance from the defect in Å, C_Q in MHz in the perfect film in r²SCAN, the same here in r²SCAN, LAK and HSE06, and η here in r²SCAN", "rows": ["Zn 55 (3 O and 1 H, was 4 O) 1.72 25.0 20.3 20.3 20.5 0.65", "Zn 66 (4 O and 1 H, was 4 O) 2.11 -22.8 21.9 22.4 22.4 0.55", "Zn 29 (4 O) 2.59 12.1 13.8 14.0 14.0 0.09", "O 132 (Zn4) 2.64 -1.51 -1.32 -1.26 -1.37 0.70", "O 83 (Zn4) 2.73 1.36 -1.02 -0.99 1.05 0.95", "O 94 (InZn2) 2.82 3.30 -3.08 -2.90 -3.28 0.81", "O 135 (Zn3) 2.91 4.28 4.58 4.24 4.80 0.43", "O 76 (InZn3) 2.91 -1.81 -1.56 -1.45 -1.69 0.42", "O 128 (InZn2) 2.93 4.99 4.19 3.92 4.39 0.79", "O 130 (In3Zn) 3.00 2.66 -1.78 1.67 -1.93 0.99", "In 4 (5 O) 3.06 158 -252 -250 -268 0.58", "Zn 57 (4 O) 3.33 13.4 -7.7 -7.8 -7.9 0.85", "O 72 (In2Zn2) 3.48 2.73 2.70 2.58 2.77 0.52", "Zn 44 (4 O) 3.49 14.1 12.1 12.4 12.5 0.12", "Zn 65 (4 O) 3.72 21.9 24.1 24.5 24.3 0.72", "Zn 58 (4 O) 3.77 -20.4 22.3 22.8 22.7 0.54", "O 107 (In2Zn2) 3.89 -2.70 -3.29 -3.13 -3.38 0.10", "O 148 (InZn3) 3.91 -1.96 -2.12 -2.02 -2.24 0.90"]}, "run_times": ["r²SCAN ground state, with core levels and field gradients, in VASP, 2 runs (150 to 151 atoms): 377 to 481 s each on 16 vCPUs (AMD EPYC).", "LAK ground state, with core levels and field gradients, in VASP (151 atoms): 452 s on 16 vCPUs (Intel Xeon).", "HSE06 ground state, with core levels and field gradients, in VASP (151 atoms): 1,804 s on 16 vCPUs (Intel Xeon)."]}